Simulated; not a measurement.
{"formula": "Cr2AlB6", "space_group": "P6/mmm", "property": "magnetocrystalline anisotropy and orbital moments", "method": {"name": "r²SCAN with spin–orbit coupling, in the projected form, by second variation, summed by tetrahedra", "program": "dft", "known_error": "On 20 ferromagnetic metals in our tests, given their measured structures and orders, it had the measured easy direction for 16 and the anisotropy constant within a factor of two for 10, but another order can reverse its sign. r²SCAN has no unique form for spins that can tilt. On 60 random magnets with small cells, in the DFT code but with smearing, older PAW data and coarser k-meshes, the spin–orbit part in its multicollinear form, which we trust less, differed from the projected form's by a median of 21%, and had the other sign for 6. In the projected form, second variation came within 10% of self-consistent runs for 56 of the 58 of those that had both."}, "notes": ["The anisotropy is for 0 K, and includes the dipolar energy. We haven't tested the orbital moments against measurements.", "The remaining notes are on the crystal's structure and ground state.", "r²SCAN puts the magnetic metals Cr, Fe and Co too low in energy beside many of their compounds, so one that has been made can seem unstable, most of all where that element is among its competing phases.", "r²SCAN can give a metal moments that are too large, or that the real one lacks, and can choose the wrong order."], "structure": {"cell": {"a": 5.137, "c": 3.108}, "sites": [["Cr", "2c", "1/3", "2/3", 0], ["Al", "1a", 0, 0, 0], ["B", "6k", 0.3343, 0, 0.5]], "relaxed_in": "r²SCAN", "starting_structure": "a calculated one from the Alexandria database"}, "values": {"anisotropy_constant_MJ_per_m3": -0.55, "anisotropy_energy_meV_per_magnetic_atom": -0.12, "easy_plane_at_right_angles_to": "c", "direction_is_clear_of_the_k_point_error": true, "field_that_turns_it_out_of_the_plane_T": 2.4, "spin_magnetisation_T": 0.57, "orbital_moments_μB": {"spins along c": {"Cr": 0.0}, "spins along a": {"Cr": -0.015}}}, "ground_state": {"method": "r²SCAN", "program": "dft", "energy_above_hull_meV_per_atom": 24, "magnetic_order": "ferromagnetic"}, "notes_on_the_results": {"notes": ["Spin–orbit coupling is added to the collinear state by second variation. In r²SCAN the spin moments within atomic spheres are Cr 1.79, Al −0.03 μB.", "The spins lie in the plane at right angles to c. Along c they cost 0.123 meV per magnetic atom more, so K = −0.55 MJ/m³, to within about 0.01 from the k-points and how they are summed.", "In meV per magnetic atom, the energy along a less that along c is made of −0.131 from spin–orbit coupling in second variation with smearing, +0.002 from removing the smearing and +0.006 from the dipolar fields between the atoms (without a sample's shape). Half the change in each element's spin–orbit energy is Cr −0.131, Al +0.000, B +0.000. That splits what two elements cause together equally between them, and would add up to the first part if second order were exact.", "Orbital moments are means over a site's atoms, projected on orthogonalised (Löwdin) atomic orbitals, in second variation, and positive where parallel to the atom's spin.", "As a magnet it has no easy axis, and so no magnetic hardness.", "The dipolar part is summed over the spin density of the run without spin–orbit coupling. It leaves out each atom's field on itself, taking an atom to be all the points that lie nearest to it. With touching spheres as the atoms, it would be +0.005 meV per magnetic atom, in place of +0.006.", "In its projected form, r²SCAN sees the spin density only along the direction that is being tested, so a tilt of the spins away from that direction has no exchange field.", "The finest k-mesh has 6,144 points. The directions' energies are summed on it by tetrahedra, which have no smearing but converge more slowly with the k-mesh. The density, the spin and orbital moments and the elements' shares have a Gaussian smearing of 0.1 eV. The PAW data and the cutoff, of 528 eV, are the defaults of the DFT code."]}, "run_times": {"this_property": ["r²SCAN single point (9 atoms, 768 k-points, spin-polarised): 12 s on 4 vCPUs (Intel Xeon).", "NumPy and SciPy, dipolar sum over the spin density: 5 s on 4 vCPUs (Intel Xeon).", "r²SCAN single point with force-theorem magnetic anisotropy, continued from the converged state (9 atoms, 768 k-points, 6,144-point k-mesh for the non-self-consistent bands, spin-polarised): 91 s on 4 vCPUs (Intel Xeon).", "Together these used 7.2 vCPU-minutes."]}}